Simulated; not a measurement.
{"series": "A molecule breaks one of a surface atom's bonds (the etchant: Cl₂; the proton's relay: none; the atom's end groups: H; the atom's bonds to the solid: 3; the kind of bond: one to the solid)", "what_changes": "the surface and its site, and where an atom has unlike bonds the one that breaks", "about": "These values are gathered from the members' own records, and the series may have further members that aren't given here. A pair of members is compared in the methods that have both. The methods disagree on it if two put it in opposite orders, each by more than any stated margin, and it's otherwise too close to tell if one is within that margin. Signs are counted likewise. A percentage is null where the mean size is within the margin. Agreement between methods doesn't show that they're right.", "quantities": [{"quantity": "the adsorption energy, in eV", "methods_and_checks": [{"for": ["Ge(100)-(2×1), with one H on each dimer atom; site 1; (*Ge)₂(*GeH)GeH; bond to *Ge (a back bond)", "Si₀.₅Ge₀.₅(100)-(2×1), with one H on each dimer atom; site 4; (*Ge)₂(*GeH)SiH; bond to *Ge (a back bond)", "Si₀.₅Ge₀.₅(100)-(2×1), with one H on each dimer atom; site 6; (*GeH)(*Si)₂SiH; bond to *Si (a back bond)"], "about": "Plane-wave PAW DFT on slabs in VASP 6.6.1, with no zero-point terms. A learned potential proposed the structures, r²SCAN+rVV10 converged them, and any other method is a single point on those. Where 17 saddles from the same search were set against experiments, mostly for small molecules on silicon and metals, r²SCAN+rVV10's energy from the gas was off by 0.38 eV on average (70% of their mean size), and too low in 16. Against seven measured activation energies of eliminations from silanes, halodisilanes and germanes in the gas, r²SCAN+rVV10 with zero-point terms was off by 0.18 eV on average (8%), and missed our mark on the changes between like reactions (0.28 eV off, or about 100% of their mean size). On those molecules ωB97M-V (7%) and CCSD(T) (5%) met our marks. The highest step of one atom's removal didn't predict the measured activation energies of eight whole etches of Si and SiO₂, and missed our mark. Three of those, all by halogens or their atoms, had a stage for which no path to a stable product was found, and the other five were off by 0.8 eV on average (about 80%). These checks, and any counts of repeated searches, are from calculations in our DFT code, another code. The quickest 26 of 28 steps that were searched afresh in both codes had the same sort of outcome, though in one a search found only a part of the path. Their r²SCAN+rVV10 barriers and other energies differed by a mean 0.018 eV (under 2%), and by at most 0.05 eV but for two reaction energies (0.13 and 0.28 eV), whose searches probably found different products. The other 2 weren't compared. RPBE has no dispersion term, so can put a state that dispersion binds, as it does a large adsorbed molecule, far too high. The methods' agreement is therefore also counted without it."}, {"for": ["Si₀.₅Ge₀.₅(100)-(2×1), with one H on each dimer atom; site 6; (*GeH)(*Si)₂SiH; bond to *GeH (a dimer bond)"], "about": "Plane-wave PAW DFT on slabs in VASP 6.6.1, with no zero-point terms. A learned potential proposed the structures, r²SCAN+rVV10 converged them, and any other method is a single point on those. Where 17 saddles from the same search were set against experiments, mostly for small molecules on silicon and metals, r²SCAN+rVV10's energy from the gas was off by 0.38 eV on average (70% of their mean size), and too low in 16. Against seven measured activation energies of eliminations from silanes, halodisilanes and germanes in the gas, r²SCAN+rVV10 with zero-point terms was off by 0.18 eV on average (8%), and missed our mark on the changes between like reactions (0.28 eV off, or about 100% of their mean size). On those molecules ωB97M-V (7%) and CCSD(T) (5%) met our marks. The highest step of one atom's removal didn't predict the measured activation energies of eight whole etches of Si and SiO₂, and missed our mark. Three of those, all by halogens or their atoms, had a stage for which no path to a stable product was found, and the other five were off by 0.8 eV on average (about 80%). These checks, and any counts of repeated searches, are from calculations in our DFT code, another code. The quickest 26 of 28 steps that were searched afresh in both codes had the same sort of outcome, though in one a search found only a part of the path. Their r²SCAN+rVV10 barriers and other energies differed by a mean 0.018 eV (under 2%), and by at most 0.05 eV but for two reaction energies (0.13 and 0.28 eV), whose searches probably found different products. The other 2 weren't compared. RPBE has no dispersion term, so can put a state that dispersion binds, as it does a large adsorbed molecule, far too high. The methods' agreement is therefore also counted without it. A value “on a cluster” is a hybrid's on the slab, corrected to the named method on a cluster that is cut from it, and so isn't independent of that hybrid's."}], "members": [{"member": "Ge(100)-(2×1), with one H on each dimer atom; site 1; (*Ge)₂(*GeH)GeH; bond to *Ge (a back bond)", "note": "Its own record lists a doubt. A search for the etchant's first reaction there has a record of its own.", "r²SCAN+rVV10": -0.31, "HSE06-D3(BJ)": -0.29, "rev-vdW-DF2": -0.37, "RPBE": 0.06}, {"member": "Si₀.₅Ge₀.₅(100)-(2×1), with one H on each dimer atom; site 4; (*Ge)₂(*GeH)SiH; bond to *Ge (a back bond)", "note": "Its own record lists a doubt. A search for the etchant's first reaction there has a record of its own.", "r²SCAN+rVV10": -0.3, "HSE06-D3(BJ)": -0.28, "rev-vdW-DF2": -0.35, "RPBE": 0.06}, {"member": "Si₀.₅Ge₀.₅(100)-(2×1), with one H on each dimer atom; site 6; (*GeH)(*Si)₂SiH; bond to *GeH (a dimer bond)", "note": "Its own record lists a doubt. A search for the etchant's first reaction there has a record of its own.", "r²SCAN+rVV10": -0.3, "HSE06-D3(BJ)": -0.3, "rev-vdW-DF2": -0.36, "RPBE": 0.07}, {"member": "Si₀.₅Ge₀.₅(100)-(2×1), with one H on each dimer atom; site 6; (*GeH)(*Si)₂SiH; bond to *Si (a back bond)", "note": "Its own record lists a doubt. A search for the etchant's first reaction there has a record of its own.", "r²SCAN+rVV10": -0.3, "HSE06-D3(BJ)": -0.3, "rev-vdW-DF2": -0.36, "RPBE": 0.07}], "agreement": {"margin": 0.03, "all methods but RPBE": {"on_each_member's_sign": {"agree": 4, "disagree": 0}, "on_each_pair's_order": {"agree": 0, "disagree": 0, "too_close_to_tell": 6}}, "all methods": {"on_each_member's_sign": {"agree": 0, "disagree": 4}, "on_each_pair's_order": {"agree": 0, "disagree": 0, "too_close_to_tell": 6}}, "HSE06-D3(BJ) against r²SCAN+rVV10": {"on_each_member's_sign": {"agree": 4, "disagree": 0}, "on_each_pair's_order": {"agree": 0, "disagree": 0, "too_close_to_tell": 6}, "mean_difference": 0.01, "mean_absolute_difference_as_percent_of_the_mean_size": 3.3, "mean_absolute_difference_in_changes_between_members_as_percent_of_their_mean_size": null}, "rev-vdW-DF2 against r²SCAN+rVV10": {"on_each_member's_sign": {"agree": 4, "disagree": 0}, "on_each_pair's_order": {"agree": 0, "disagree": 0, "too_close_to_tell": 6}, "mean_difference": -0.0575, "mean_absolute_difference_as_percent_of_the_mean_size": 19.0, "mean_absolute_difference_in_changes_between_members_as_percent_of_their_mean_size": null}, "RPBE against r²SCAN+rVV10": {"on_each_member's_sign": {"agree": 0, "disagree": 4}, "on_each_pair's_order": {"agree": 0, "disagree": 0, "too_close_to_tell": 6}, "mean_difference": 0.367, "mean_absolute_difference_as_percent_of_the_mean_size": 121.5, "mean_absolute_difference_in_changes_between_members_as_percent_of_their_mean_size": null}}}, {"quantity": "the reaction energy, in eV", "methods_and_checks": [{"for": ["Ge(100)-(2×1), with one H on each dimer atom; site 1; (*Ge)₂(*GeH)GeH; bond to *Ge (a back bond)", "Ge(110), with one H on each top Ge atom; site 1; (*Ge)(*GeH)₂GeH; bond to *GeH (a chain bond)", "Ge(111), with one H on each top Ge atom; site 1; (*Ge)₃GeH; bond to *Ge (a back bond)", "Si(110), with one H on each top Si atom; site 1; (*Si)(*SiH)₂SiH; bond to *Si (a back bond)", "Si(110), with one H on each top Si atom; site 1; (*Si)(*SiH)₂SiH; bond to *SiH (a chain bond)", "Si₀.₅Ge₀.₅(100)-(2×1), with one H on each dimer atom; site 2; (*Ge)(*GeH)(*Si)SiH; bond to *Si (a back bond)", "Si₀.₅Ge₀.₅(100)-(2×1), with one H on each dimer atom; site 4; (*Ge)₂(*GeH)SiH; bond to *Ge (a back bond)", "Si₀.₅Ge₀.₅(100)-(2×1), with one H on each dimer atom; site 5; (*Ge)(*Si)(*SiH)GeH; bond to *Si (a back bond)", "Si₀.₅Ge₀.₅(100)-(2×1), with one H on each dimer atom; site 6; (*GeH)(*Si)₂SiH; bond to *Si (a back bond)"], "about": "Plane-wave PAW DFT on slabs in VASP 6.6.1, with no zero-point terms. A learned potential proposed the structures, r²SCAN+rVV10 converged them, and any other method is a single point on those. Where 17 saddles from the same search were set against experiments, mostly for small molecules on silicon and metals, r²SCAN+rVV10's energy from the gas was off by 0.38 eV on average (70% of their mean size), and too low in 16. Against seven measured activation energies of eliminations from silanes, halodisilanes and germanes in the gas, r²SCAN+rVV10 with zero-point terms was off by 0.18 eV on average (8%), and missed our mark on the changes between like reactions (0.28 eV off, or about 100% of their mean size). On those molecules ωB97M-V (7%) and CCSD(T) (5%) met our marks. The highest step of one atom's removal didn't predict the measured activation energies of eight whole etches of Si and SiO₂, and missed our mark. Three of those, all by halogens or their atoms, had a stage for which no path to a stable product was found, and the other five were off by 0.8 eV on average (about 80%). These checks, and any counts of repeated searches, are from calculations in our DFT code, another code. The quickest 26 of 28 steps that were searched afresh in both codes had the same sort of outcome, though in one a search found only a part of the path. Their r²SCAN+rVV10 barriers and other energies differed by a mean 0.018 eV (under 2%), and by at most 0.05 eV but for two reaction energies (0.13 and 0.28 eV), whose searches probably found different products. The other 2 weren't compared. RPBE has no dispersion term, so can put a state that dispersion binds, as it does a large adsorbed molecule, far too high. The methods' agreement is therefore also counted without it."}, {"for": ["Si₀.₅Ge₀.₅(100)-(2×1), with one H on each dimer atom; site 6; (*GeH)(*Si)₂SiH; bond to *GeH (a dimer bond)"], "about": "Plane-wave PAW DFT on slabs in VASP 6.6.1, with no zero-point terms. A learned potential proposed the structures, r²SCAN+rVV10 converged them, and any other method is a single point on those. Where 17 saddles from the same search were set against experiments, mostly for small molecules on silicon and metals, r²SCAN+rVV10's energy from the gas was off by 0.38 eV on average (70% of their mean size), and too low in 16. Against seven measured activation energies of eliminations from silanes, halodisilanes and germanes in the gas, r²SCAN+rVV10 with zero-point terms was off by 0.18 eV on average (8%), and missed our mark on the changes between like reactions (0.28 eV off, or about 100% of their mean size). On those molecules ωB97M-V (7%) and CCSD(T) (5%) met our marks. The highest step of one atom's removal didn't predict the measured activation energies of eight whole etches of Si and SiO₂, and missed our mark. Three of those, all by halogens or their atoms, had a stage for which no path to a stable product was found, and the other five were off by 0.8 eV on average (about 80%). These checks, and any counts of repeated searches, are from calculations in our DFT code, another code. The quickest 26 of 28 steps that were searched afresh in both codes had the same sort of outcome, though in one a search found only a part of the path. Their r²SCAN+rVV10 barriers and other energies differed by a mean 0.018 eV (under 2%), and by at most 0.05 eV but for two reaction energies (0.13 and 0.28 eV), whose searches probably found different products. The other 2 weren't compared. RPBE has no dispersion term, so can put a state that dispersion binds, as it does a large adsorbed molecule, far too high. The methods' agreement is therefore also counted without it. A value “on a cluster” is a hybrid's on the slab, corrected to the named method on a cluster that is cut from it, and so isn't independent of that hybrid's."}], "members": [{"member": "Ge(100)-(2×1), with one H on each dimer atom; site 1; (*Ge)₂(*GeH)GeH; bond to *Ge (a back bond)", "note": "Its own record lists a doubt. A search for the etchant's first reaction there has a record of its own.", "r²SCAN+rVV10": -1.85, "HSE06-D3(BJ)": -1.74, "rev-vdW-DF2": -1.78, "RPBE": -1.0}, {"member": "Ge(110), with one H on each top Ge atom; site 1; (*Ge)(*GeH)₂GeH; bond to *GeH (a chain bond)", "note": "Its own record lists a doubt. A search for the etchant's first reaction there has a record of its own. It's to the lowest product found. The first search's product gives -1.85 eV in r²SCAN+rVV10. ", "r²SCAN+rVV10": -2.14, "HSE06-D3(BJ)": -2.15, "rev-vdW-DF2": -1.92, "RPBE": -1.15}, {"member": "Ge(111), with one H on each top Ge atom; site 1; (*Ge)₃GeH; bond to *Ge (a back bond)", "note": "Its own record lists a doubt. A search for the etchant's first reaction there has a record of its own. It's to the lowest product found. In the lowest product Cl74 lies 2.2 Å under Ge46, where it may not get directly from the gas. In the lowest product one of the etchant's atoms bridges two others. ", "r²SCAN+rVV10": -0.48, "HSE06-D3(BJ)": -0.48, "rev-vdW-DF2": -0.52, "RPBE": 0.45}, {"member": "Si(110), with one H on each top Si atom; site 1; (*Si)(*SiH)₂SiH; bond to *Si (a back bond)", "note": "Its own record lists a doubt. A search for the etchant's first reaction there has a record of its own.", "r²SCAN+rVV10": -2.51, "HSE06-D3(BJ)": -2.43, "rev-vdW-DF2": -2.36, "RPBE": -1.63}, {"member": "Si(110), with one H on each top Si atom; site 1; (*Si)(*SiH)₂SiH; bond to *SiH (a chain bond)", "note": "Its own record lists a doubt. A search for the etchant's first reaction there has a record of its own. It's to the lowest product found. The first search's product gives -2.14 eV in r²SCAN+rVV10.", "r²SCAN+rVV10": -2.59, "HSE06-D3(BJ)": -2.62, "rev-vdW-DF2": -2.37, "RPBE": -1.55}, {"member": "Si₀.₅Ge₀.₅(100)-(2×1), with one H on each dimer atom; site 2; (*Ge)(*GeH)(*Si)SiH; bond to *Si (a back bond)", "note": "Its own record lists a doubt. A search for the etchant's first reaction there has a record of its own.", "r²SCAN+rVV10": -2.28, "HSE06-D3(BJ)": -2.23, "rev-vdW-DF2": -2.15, "RPBE": -1.41}, {"member": "Si₀.₅Ge₀.₅(100)-(2×1), with one H on each dimer atom; site 4; (*Ge)₂(*GeH)SiH; bond to *Ge (a back bond)", "note": "Its own record lists a doubt. A search for the etchant's first reaction there has a record of its own.", "r²SCAN+rVV10": -2.07, "HSE06-D3(BJ)": -1.99, "rev-vdW-DF2": -1.98, "RPBE": -1.21}, {"member": "Si₀.₅Ge₀.₅(100)-(2×1), with one H on each dimer atom; site 5; (*Ge)(*Si)(*SiH)GeH; bond to *Si (a back bond)", "note": "Its own record lists a doubt. A search for the etchant's first reaction there has a record of its own.", "r²SCAN+rVV10": -1.96, "HSE06-D3(BJ)": -1.88, "rev-vdW-DF2": -1.89, "RPBE": -1.1}, {"member": "Si₀.₅Ge₀.₅(100)-(2×1), with one H on each dimer atom; site 6; (*GeH)(*Si)₂SiH; bond to *GeH (a dimer bond)", "note": "Its own record lists a doubt. A search for the etchant's first reaction there has a record of its own. It's to the lowest product found. The path's own is -3.25 eV in r²SCAN+rVV10.", "r²SCAN+rVV10": -3.44, "HSE06-D3(BJ)": -3.43, "rev-vdW-DF2": -3.2, "RPBE": -2.57}, {"member": "Si₀.₅Ge₀.₅(100)-(2×1), with one H on each dimer atom; site 6; (*GeH)(*Si)₂SiH; bond to *Si (a back bond)", "note": "Its own record lists a doubt. A search for the etchant's first reaction there has a record of its own.", "r²SCAN+rVV10": -2.27, "HSE06-D3(BJ)": -2.22, "rev-vdW-DF2": -2.14, "RPBE": -1.37}], "agreement": {"margin": 0.03, "all methods but RPBE": {"on_each_member's_sign": {"agree": 10, "disagree": 0}, "on_each_pair's_order": {"agree": 41, "disagree": 1, "too_close_to_tell": 3}}, "all methods": {"on_each_member's_sign": {"agree": 9, "disagree": 1}, "on_each_pair's_order": {"agree": 41, "disagree": 2, "too_close_to_tell": 2}}, "HSE06-D3(BJ) against r²SCAN+rVV10": {"on_each_member's_sign": {"agree": 10, "disagree": 0}, "on_each_pair's_order": {"agree": 44, "disagree": 0, "too_close_to_tell": 1}, "mean_difference": 0.042, "mean_absolute_difference_as_percent_of_the_mean_size": 2.3, "mean_absolute_difference_in_changes_between_members_as_percent_of_their_mean_size": 7.1}, "rev-vdW-DF2 against r²SCAN+rVV10": {"on_each_member's_sign": {"agree": 10, "disagree": 0}, "on_each_pair's_order": {"agree": 41, "disagree": 1, "too_close_to_tell": 3}, "mean_difference": 0.128, "mean_absolute_difference_as_percent_of_the_mean_size": 6.3, "mean_absolute_difference_in_changes_between_members_as_percent_of_their_mean_size": 12.7}, "RPBE against r²SCAN+rVV10": {"on_each_member's_sign": {"agree": 9, "disagree": 1}, "on_each_pair's_order": {"agree": 42, "disagree": 2, "too_close_to_tell": 1}, "mean_difference": 0.905, "mean_absolute_difference_as_percent_of_the_mean_size": 41.9, "mean_absolute_difference_in_changes_between_members_as_percent_of_their_mean_size": 8.7}}}]}